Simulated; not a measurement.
{"formula": "CoCrSe3", "space_group": "Cmc2_1", "property": "plasma frequency and Fermi velocity", "method": {"name": "r²SCAN", "program": "The DFT code and BoltzTraP2 26.3.1", "known_error": "In our tests on 28 metals, its plasma frequencies missed the measured ones by 13% in the median and were mostly too high, most of all in the magnets Fe and FeSn, at 1.7 and 2.6 times the measured."}, "notes": ["BoltzTraP2 interpolated the bands from 1269 irreducible k-points. The sums over the Fermi surface are at 300 K, without spin–orbit coupling. The plasma frequency is Drude's, unscreened. All electrons are taken to have one mean free path λ, which isn't calculated. Correlations that make electrons heavier are left out.", "These are the figures of the magnetic order that is given, and can change much with that order.", "The remaining notes are on the crystal's structure and ground state.", "Without a U, r²SCAN can turn an insulating sulfide or selenide with moments into a metal, as r²SCAN did GaV₄S₈ in our tests, though most such metals had no gap in HSE06 either.", "r²SCAN can give a metal moments that are too large, or that the real one lacks, and can choose the wrong order."], "values": {"plasma_frequency_eV": 2.09, "rms_fermi_velocity_1e5_m_per_s": 2.84, "resistivity_times_mean_free_path_1e-16_ohm_m2": 34.4, "lowest_plasma_frequency_eV": 1.57, "highest_plasma_frequency_eV": 2.48, "resistivity_times_mean_free_path_along_best_axis_1e-16_ohm_m2": 24.4, "resistivity_times_mean_free_path_along_worst_axis_1e-16_ohm_m2": 53.2, "spin_polarisation_of_current_percent": 18}, "structure": {"cell": {"a": 3.689, "b": 18.877, "c": 5.291}, "sites": [["Co", "4a", 0, 0.0052, 0], ["Cr", "4a", 0, 0.3289, 0.0172], ["Se", "4a", 0, 0.117, 0.25], ["Se", "4a", 0, 0.2119, 0.7986], ["Se", "4a", 0, 0.4471, 0.2332]], "relaxed_in": "r²SCAN", "starting_structure": "a calculated one from the Alexandria database"}, "ground_state": {"method": "r²SCAN", "program": "dft", "energy_above_hull_meV_per_atom": 102, "magnetic_order": "ferromagnetic"}, "notes_on_the_results": {"notes": ["The plasma frequency is 2.48 eV along c, 2.10 along a and 1.57 along b, with a root mean square of 2.09.", "The resistivity times λ is 24.4 × 10⁻¹⁶ Ω m² along c, 36.5 along a and 53.2 along b, with a harmonic mean of 34.4.", "The mean plasma frequency is 1.61 eV for the majority spin and 1.33 eV for the minority spin, which add in squares. In these sums the two spins have 0.25 and 0.13 states per eV and atom, with root-mean-square velocities of 2.70 and 3.07 × 10⁵ m/s. With one relaxation time, the current's spin polarisation is 18%, in favour of the majority spin."]}, "run_times": {"this_property": ["r²SCAN single point with band energies, 9 runs (10 atoms, 480 k-points, spin-polarised): from 30 s (bands at 81 k-points) to 2.1 min (bands at 320 k-points) on 16 vCPUs, summing to 8.8 min.", "BoltzTraP2, band interpolation and Boltzmann transport, 4 runs (10 atoms, 9 bands): from 5 s (81 irreducible k-points) to 16 s (1,269 irreducible k-points) on 4 vCPUs (AMD EPYC), summing to 33 s.", "Together these used 2.4 vCPU-hours."]}}